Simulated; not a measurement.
{"formula": "Y2Mg2Zn15", "space_group": "R-3m", "property": "relaxed structure and formation energy", "method": {"name": "r²SCAN", "program": "dft", "known_error": "On alloys and other crystals with few anions or none in our tests, it missed measured formation enthalpies by 0.05 eV per atom and volumes by 1.5% on average. Its competing phases and elements may have used any of our builds. Put on one zero, their energies agreed within 0.13 meV per atom in nine of ten, but about one magnetic run in fifty ended in another state."}, "notes": ["A learned potential took the relaxation's first steps, and DFT finished it. No distortion of lower symmetry was looked for, except any that an order of spins or orbitals brings, so the crystal may be unstable against one.", "The hull is built from a list of measured and predicted phases of these elements, in the same method. Most of those were relaxed by a learned potential and then loosely by DFT, which in a few left the potential's cell as it was.", "In our tests the cohesive energies of 22 transition metals missed by 0.4 eV per atom on average, and a compound carries its elements' errors in proportion.", "The states at the Fermi level are averaged over about 0.1 eV.", "A label such as Zn1 counts that element's sites, in the structure's order.", "The formation energy is relative to hcp Y (ferromagnetic in r²SCAN, unlike the real metal; the moments lower that metal by about 40 meV per Y atom), hcp Mg and hcp Zn.", "Our list of phases has no other structure of this formula, so none was compared."], "values": {"formation_energy_eV_per_atom": -0.269, "energy_above_hull_meV_per_atom": 12, "cohesive_energy_eV_per_atom": 2.04, "band_gap_eV": 0.0, "states_at_fermi_level_per_eV_per_atom": 0.23, "unenhanced_sommerfeld_coefficient_mJ_per_K2_per_mol_of_atoms": 0.55, "density_g_per_cm3": 6.58, "volume_Å3_per_atom": 16.04, "magnetic_order": "none", "dimensions_of_bonding": 3, "is_polar": false, "nearest_neighbours_Å": {"Zn–Zn": 2.54, "Mg–Zn": 2.72, "Y–Zn": 3.13}, "neighbours": {"Y": "18 Zn at 3.13 to 3.47 Å and 1 Mg at 3.13 Å", "Mg": "12 Zn (3 at 2.72, 3 at 2.86 and 6 at 2.99 Å), 1 Mg at 2.73 Å and 1 Y at 3.13 Å", "Zn1": "8 Zn (4 at 2.58 and 4 at 2.64 Å), 2 Mg at 2.72 Å and 2 Y at 3.47 Å [icosahedron]", "Zn2": "8 Zn at 2.58 to 2.76 Å, 2 Mg at 2.99 Å and 2 Y at 3.17 Å [distorted icosahedron]", "Zn3": "8 Zn at 2.54 to 2.76 Å, 1 Mg at 2.86 Å and 3 Y (1 at 3.13, 1 at 3.38 and 1 at 3.40 Å) [distorted icosahedron]"}, "lowest_mixture_of_other_formulas": [{"formula": "Y3Zn22", "space_group": "I4_1/amd", "share_of_atoms": 0.506, "formation_energy_eV_per_atom": -0.3, "structure_is_by_analogy": true}, {"formula": "YMgZn5", "space_group": "Pnma", "share_of_atoms": 0.312, "formation_energy_eV_per_atom": -0.318, "structure_is_by_analogy": true}, {"formula": "MgZn2", "space_group": "P6_3/mmc", "share_of_atoms": 0.182, "formation_energy_eV_per_atom": -0.165, "structure_is_from": "the Materials Project"}], "energy_above_that_mixture_meV_per_atom": 12}, "structure": {"cell": {"a": 8.967, "c": 13.132}, "sites": [["Y", "6c", 0, 0, 0.3424], ["Mg", "6c", 0, 0, 0.1039], ["Zn", "9d", 0.5, 0, 0.5], ["Zn", "18f", 0.2963, 0, 0], ["Zn", "18h", 0.1615, 0.8385, 0.4849]], "relaxed_in": "r²SCAN", "before_relaxation": {"source": "a calculated one from the Alexandria database", "space_group": "R-3m", "cell": {"a": 9.069, "c": 13.345}, "sites": [["Y", "6c", 0, 0, 0.3429], ["Mg", "6c", 0, 0, 0.1043], ["Zn", "9d", 0.5, 0, 0.5], ["Zn", "18f", 0.2968, 0, 0], ["Zn", "18h", 0.1611, 0.8389, 0.4843]]}}, "notes_on_the_results": {"notes": ["The relaxed crystal is itself among the listed phases, one from Alexandria.", "No lower state came from starting with parallel or opposed spins.", "Its electrons could fill whole bands, but these overlap the next by at least 0.73 eV."]}, "run_times": {"relaxation_and_ground_state": ["The learned potential PET-MAD, first guess at the structure, which DFT may not use (19 atoms): 13 s on 4 vCPUs (Intel Xeon).", "r²SCAN single point, 8 runs: from 8 s (19 atoms, 112 k-points, light settings) to 42 s (38 atoms, 4×4×4 k-mesh, spin-polarised, light settings) on 4 vCPUs, summing to 3.4 min.", "r²SCAN single point, 4 runs (spin-polarised, light settings): from 6 s (19 atoms, 112 k-points) to 29 s (38 atoms, 64 k-points) on 16 vCPUs (AMD EPYC), summing to 83 s.", "r²SCAN relaxation (19 atoms, 175 k-points, 4 steps): 66 s on 4 vCPUs (Intel Xeon Platinum 8124M).", "r²SCAN relaxation (19 atoms, 400 k-points, 4 steps): 12 s on 16 vCPUs (AMD EPYC).", "r²SCAN single point with band energies (19 atoms, 175 k-points, bands at 98 k-points): 65 s on 4 vCPUs (Intel Xeon 6975P-C).", "Together these used 49 vCPU-minutes."]}}